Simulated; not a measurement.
{"formula": "CaMnSiO4", "space_group": "Cmcm", "property": "altermagnetism and spin splitting", "method": {"name": "r²SCAN+U (U = 1.7 eV on Mn)", "program": "dft", "known_error": "Its classing of a given order agreed with a second analysis for all 137 antiferromagnets in our tests, so it is as sure as the calculated order and structure."}, "notes": ["The remaining notes are on the crystal's structure and ground state.", "In our tests on oxides of divalent Mn or Ni, the gap in r²SCAN with a U was mostly too narrow, by up to 1.8 eV.", "r²SCAN+U can choose the wrong magnetic order, or give one to a crystal that really has none."], "caution": "The crystal's structure or ground state is in some doubt; see the notes after the results.", "values": {"is_altermagnet": false, "largest_spin_moment_within_a_sphere_μB": 4.07}, "structure": {"cell": {"a": 5.907, "b": 9.045, "c": 6.501}, "sites": [["Ca", "4a", 0, 0, 0], ["Mn", "4c", 0, 0.3341, 0.25], ["Si", "4c", 0, 0.642, 0.25], ["O", "8f", 0, 0.2557, 0.5446], ["O", "8g", 0.2182, 0.5272, 0.25]], "relaxed_in": "r²SCAN+U (U = 1.7 eV on Mn)", "starting_structure": "a calculated one from the Alexandria database"}, "ground_state": {"method": "r²SCAN+U", "program": "dft", "energy_above_hull_meV_per_atom": 44, "magnetic_order": "antiferromagnetic"}, "notes_on_the_results": {"notes": ["In the calculated order, spins are parallel out to 4.42 Å, and opposed in all of the Mn–Mn pairs at 4.65 Å and in all at 5.40 Å. The real crystal's pattern can be another.", "It isn't an altermagnet, since a translation takes one spin's atoms to the other's, which makes the two spins' bands the same at every k-point. None of the orders that were searched is one.", "The remaining notes are on the crystal's structure and ground state.", "The crystal lies 44 meV per atom above another structure of this formula, one from the Materials Project in space group Pnma."]}}